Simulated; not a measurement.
{"guest": "Cl", "face": "W(110)", "about": "Cl on the face and between the atoms under it. That bears on whether it gathers at the face of a growing film of W, or is buried in it.", "coverage": "1 Cl atom in the cell, or 1.8 on each nm²", "method": "Plane-wave PAW DFT in VASP 6.6.1, with its usual datasets at 450 eV. rev-vdW-DF2 made the structures, from the proposals of the learned potential PET-MAD. RPBE, BEEF-vdW and r²SCAN+rVV10 are single points on those, with all lengths scaled to each one's own lattice. The face is an ideal one, in a small cell with no other defect, and energies are electronic unless they say otherwise. The slab is W48, 11.1 Å thick with its lowest 16 atoms held, in a cell of 0.57 nm² by 24.7 Å. Its k-mesh is 3×3 for structures and 5×5 for energies, which are extrapolated from a Gaussian smearing of 0.2 eV, and have a dipole correction. The slab's runs have no spin, and each state was tested for a magnet from one start in rev-vdW-DF2. Against rev-vdW-DF2's, lengths are +0.8% in RPBE, +0.5% in BEEF-vdW, -0.1% in r²SCAN+rVV10. A depth is measured from the surface that a ball of radius 4 Å traces as it rolls over the film's nuclei. An atom is on the face where that is negative, shallow down to 2.15 Å, and deep from there to 4.3 Å.", "search": "PET-MAD relaxed 50 starts of the atom, on the face and under it, and found 6 minima that leave the other atoms on their sites. DFT relaxed the lowest few of each zone, and also started in up to three shallow holes where PET-MAD has no minimum. A zone's state is the lowest that ended there. Any structure in which whole planes of the film had slid was set aside, even if lower, since these values are for the unfaulted film. PET-MAD then tried 23 bands between near minima, and 48 pushes of the atom. A top is the highest saddle that DFT converged on the lowest route that was found between two states, and was followed down on both sides. A route may begin at any site on the face whose depth is less than −0.8 Å, since moves along the face are taken to be easier. A lower state or route may exist, and a hop this near the face needn't have the bulk's barrier. Last, as a test, each buried state with a film atom over 0.6 Å off its clean site was shaken at random, by about 0.08 Å an atom, and relaxed again. One such shake can miss an unstable state.", "known_errors": ["Our check against measurements, mostly quoted ones, had only lone atoms in pure metals, with no halogen and only two on a lattice site. It added the interstitials' zero-point energies. For the deepest H's energy against the enthalpy of solution in the bulk, in 14 cases (H), rev-vdW-DF2 was off by a mean 0.11 eV (24% of their mean size), and by 21% in the changes between them, which met our mark. The first figure is 42% in RPBE, 52% in BEEF-vdW and 23% in r²SCAN+rVV10. For the face's state against the deepest, beside the enthalpy of segregation, in 15 cases (C, S, Si and H), rev-vdW-DF2 was off by a mean 0.29 eV (23% of their mean size), and by 56% in the changes between them, which missed our mark. The first figure is 25% in RPBE, 25% in BEEF-vdW and 30% in r²SCAN+rVV10. Those on a lattice site were off by 0.70 eV (50%) and 0.75 eV (79%), against measurements that we had marked beforehand as weak.", "For the barriers against measured ones, most of which are of diffusion in the bulk and were set beside the inner hop's, in 15 cases (C, H, N and O), rev-vdW-DF2 was off by a mean 0.24 eV (18% of their mean size), and by 34% in the changes between them, which missed our mark. The first figure is 17% in RPBE, 19% in BEEF-vdW and 19% in r²SCAN+rVV10.", "In random samples, the differences between a case's states and tops moved by a mean 0.01 eV (1% of their mean size) and at most 0.10 eV, in 174 cases, with two more k-points each way in rev-vdW-DF2. Lone atoms' formation energies then moved by a mean 0.01 eV (1% of their mean size) and at most 0.14 eV, in 171 cases. The Bader charges' grid wasn't tested.", "Our DFT code, a second code with its own datasets, differed on the energies between states and tops by a mean 0.02 eV (1% of their mean size) and at most 0.14 eV, in 122 cases, and in r²SCAN+rVV10 by a mean 0.02 eV (1% of their mean size) and at most 0.15 eV, in 122 cases. It didn't repeat the formation energies.", "On lattice sites, a larger slab moved those differences in rev-vdW-DF2 by a mean 0.11 eV (13% of their mean size) and at most 0.53 eV, in 18 cases, and the formation energies by a mean 0.09 eV (5% of their mean size) and at most 0.59 eV, in 20 cases.", "Between the atoms, a larger slab moved those differences in rev-vdW-DF2 by a mean 0.08 eV (4% of their mean size) and at most 0.37 eV, in 9 cases, and the formation energies by a mean 0.05 eV (4% of their mean size) and at most 0.20 eV, in 9 cases.", "With three times the starts, on the same potential, 1 of 119 states and 1 of 15 tops were new or over 0.05 eV lower."], "barriers": {"from the face to the deep state": "None is given, as the deep state fell when shaken."}, "doubts": ["Some of these results are doubtful; see the notes after them."], "notes_on_the_results": {"doubts": ["The deep state isn't the lowest that was found. A structure with one of the film's atoms moved by over 1.5 Å lies 2.13 eV lower, in rev-vdW-DF2 on the structures' mesh, and such structures weren't sought for themselves."]}, "run_times": ["rev-vdW-DF2 single points on a crystal at several volumes in VASP (1 atoms): 403 s on 16 vCPUs (AMD EPYC).", "RPBE single points on a crystal at several volumes in VASP (1 atoms): 21 s on 16 vCPUs (AMD EPYC).", "BEEF-vdW single points on a crystal at several volumes in VASP (1 atoms): 228 s on 16 vCPUs (Intel Xeon).", "r²SCAN+rVV10 single points on a crystal at several volumes in VASP (1 atoms): 94 s on 16 vCPUs (AMD EPYC).", "a search with the learned potential PET-MAD, 5 runs (48 to 49 atoms): 21 to 584 s each on 16 vCPUs (AMD EPYC, Intel Xeon).", "rev-vdW-DF2 relaxation of a slab in VASP, with the learned potential PET-MAD choosing the steps, 19 runs (48 to 49 atoms): 717 to 5,294 s each on 16 vCPUs (AMD EPYC, Intel Xeon).", "rev-vdW-DF2 single point on a slab in VASP, with Bader's charges by critic2, 4 runs (48 to 49 atoms): 610 to 1,124 s each on 16 vCPUs (AMD EPYC, Intel Xeon).", "RPBE, BEEF-vdW and r²SCAN+rVV10 single points on a slab in VASP, 4 runs (48 to 49 atoms): 2,260 to 4,027 s each on 16 vCPUs (AMD EPYC, Intel Xeon).", "rev-vdW-DF2 test for spin in VASP (48 atoms): 1,117 s on 16 vCPUs (AMD EPYC).", "rev-vdW-DF2 test for spin, force constants of a guest, and single point without it in VASP, 3 runs (49 atoms): 2,023 to 3,924 s each on 16 vCPUs (AMD EPYC, Intel Xeon).", "rev-vdW-DF2 search for a saddle in VASP, with the learned potential PET-MAD choosing the steps, 7 runs (49 atoms): 1,760 to 4,556 s each on 16 vCPUs (AMD EPYC, Intel Xeon).", "rev-vdW-DF2 band between two minima in VASP, with the learned potential PET-MAD choosing the steps, 6 runs (49 atoms): 2,728 to 14,854 s each on 32 vCPUs (AMD EPYC, Intel Xeon).", "rev-vdW-DF2 relaxations from a saddle's two sides in VASP, with the learned potential PET-MAD choosing the steps, 5 runs (49 atoms): 3,246 to 8,124 s each on 16 vCPUs (AMD EPYC, Intel Xeon).", "rev-vdW-DF2 relaxation of a molecule, and its single points in four functionals, in VASP, 2 runs (2 atoms): 132 to 182 s each on 16 vCPUs (AMD EPYC)."]}